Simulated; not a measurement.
{"formula": "Na2BiPuS4", "space_group": "P2/m", "property": "orbital make-up of the electronic states", "method": {"name": "r²SCAN, with Löwdin's projections of the states", "program": "our DFT code", "known_error": "In our tests on 61 crystals, our DFT code and VASP agreed within 0.05 eV on a centre and 1 point on a share nine times in ten, but another choice of orbitals often changes a share by 10 to 60% of itself, and typically moves a centre by 0.1 eV, or by 0.3 for an early metal's d and 0.7 for a metal's p."}, "notes": ["Our DFT code projects the states on free atoms' orbitals, made orthogonal by Löwdin's method, and our own script averages over energy, so counts and shares are approximate.", "A shell's centre is the mean energy of the middle 80% of its filled states, over all its element's atoms, and its marks are the means around their 10% and 90% points. Its count includes its share of the bonds, so a formally empty shell has one too.", "Energies are from the valence-band top, and states are counted down to −12 eV, or −17 for Bi 6s, Bi 6p, Pu 6d and S 3p. A shell may have gaps between its marks, so its centre is a mean and needn't be a level. Weight in a distant band can pull a mark far out, and the centre too.", "In reality the 5f states of Pu are much changed by spin–orbit coupling and by correlation, which are left out, so their figures are only a rough guide.", "The shares of the highest filled and the lowest empty state are means over any states that are degenerate with them. Those within 0.3 eV can differ, since a flatter band nearby can outweigh that state.", "The rest of the states lies in shells that aren't named, such as most elements' outer s, or in no orbital, as between the atoms. Most metals' empty p shells aren't projected on, so their neighbours' counts and shares take in part of that weight.", "The d shell of Pu is wide enough to take in part of the neighbours' states, so its weight in the filled states can be too high.", "These states are calculated without spin–orbit coupling, which would split Bi 6p.", "The remaining notes are on the crystal's structure and ground state.", "A partly filled 5f shell has several states in r²SCAN, and a calculation can end in one that is up to 0.1 eV per atom above the lowest, with another gap and another ranking of the magnetic orders.", "r²SCAN puts the filled 5f levels of plutonium too high and the empty ones too low, so the real gap may be much wider than r²SCAN's.", "The ground state's two gaps alone don't show whether spin–orbit coupling has inverted the bands.", "With spin–orbit coupling a gap in r²SCAN is usually too narrow, unless the bands are inverted, so it needn't be nearer the real one than the gap without.", "r²SCAN can choose the wrong magnetic order, or give one to a crystal that really has none."], "caution": "The crystal's structure or ground state is in some doubt; see the notes after the results.", "structure": {"cell": {"a": 7.048, "b": 4.085, "c": 7.054, "beta": 109.54}, "sites": [["Na", "1a", 0, 0, 0], ["Na", "1e", 0.5, 0.5, 0], ["Bi", "1f", 0, 0.5, 0.5], ["Pu", "1g", 0.5, 0, 0.5], ["S", "2m", 0.2482, 0, 0.7361], ["S", "2n", 0.2579, 0.5, 0.2666]], "relaxed_in": "r²SCAN", "starting_structure": "a calculated one from the Alexandria database"}, "values": {"filled_shells": {"Bi 6s": {"electrons_per_atom": 2.0, "centre_eV": -10.36, "lower_mark_eV": -13.9, "upper_mark_eV": -2.6}, "Bi 6p": {"electrons_per_atom": 2.1, "centre_eV": null, "lower_mark_eV": null, "upper_mark_eV": -3.2}, "Pu 6d": {"electrons_per_atom": 2.0, "centre_eV": null, "lower_mark_eV": null, "upper_mark_eV": -2.0}, "Pu 5f": {"electrons_per_atom": 5.3, "centre_eV": -0.51, "lower_mark_eV": -2.1, "upper_mark_eV": 0.0}, "S 3p": {"electrons_per_atom": 4.8, "centre_eV": -2.74, "lower_mark_eV": -4.3, "upper_mark_eV": -1.7}}, "shares_within_0.3_eV_of_the_valence_band_top_percent": {"Pu 5f": 91, "S 3p": 7, "Bi 6p": 1, "Pu 6d": 1, "the rest": 1}, "shares_within_0.3_eV_of_the_conduction_band_bottom_percent": {"Pu 5f": 87, "S 3p": 8, "Bi 6p": 2, "Pu 6d": 1, "the rest": 2}, "shares_of_the_highest_filled_state_percent": {"Pu 5f": 99, "S 3p": 1}, "shares_of_the_lowest_empty_state_percent": {"Pu 5f": 85, "S 3p": 6, "Bi 6p": 6, "the rest": 4}}, "ground_state": {"method": "r²SCAN", "program": "our DFT code", "energy_above_hull_meV_per_atom": 0, "magnetic_order": "antiferromagnetic"}, "notes_on_the_results": {"notes": ["Part of Bi 6p lies far down, among the s bands, which pull its lower mark down to −11.9 eV, and can pull its centre too, which comes out at −4.90 eV, so neither is given as a value.", "Part of Pu 6d lies far down, among the s bands, which pull its lower mark down to −12.8 eV, and can pull its centre too, which comes out at −5.27 eV, so neither is given as a value.", "The remaining notes are on the crystal's structure and ground state.", "The ground state's moments on plutonium are the spins alone, without the orbital moments that spin–orbit coupling brings. The real moments on plutonium, and their order, may be quite different, or they may vanish."]}, "run_times": {"this_property": ["Our DFT code, r²SCAN single point with density of states (16 atoms, 4×4×4 k-mesh, 576-point k-mesh for the density of states, spin-polarised): 88 s on 16 vCPUs (Intel Xeon)."]}}